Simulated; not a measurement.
{"material": "Hf0.5Zr0.5O2 with Be on 3.12% of the cation sites and compensating vacancies on 1.56% of the O sites, stress-free", "wanted": "its permittivity, stiffness and piezoelectric constants", "series": ["Hf0.5Zr0.5O2 with 1 X on cation sites and 1 anion vacancy, in a cell of 32 formula units, stress-free: the element X changes", "Fluorite oxides with 1 Be on cation sites and 1 anion vacancy, in a cell of 32 formula units, stress-free: the host changes", "Hf0.5Zr0.5O2 with n Be on cation sites and n anion vacancies, in a cell of 32 formula units, stress-free: the number n changes"], "method": "Plane-wave PAW DFT in our DFT code, at 0 K, in a neutral periodic cell of 32 formula units, Zr16Hf15BeO63, with a smooth cutoff centred at 570 eV (510 in HSE06). Structures were searched with the learned potential PET-MAD, and relaxed on the forces of r²SCAN+rVV10. The cations are in one fixed quasi-random arrangement. Vacancies and guest anions are on the lowest sites that a search of each stress-free phase found. The search for the tetragonal phase leans against forms in which Hf and Zr lose their eighth bond, so such a form can lie lower. The cell's edges are relaxed and its angles held, but for the monoclinic one. Values in r²SCAN, PBEsol, LDA and HSE06 are each relaxed again in that functional, on its own lattice. Gaps are between the last filled and the first empty level on four k-points that include Γ, after a search for lower electronic states. Optical permittivities and Born charges are by perturbation theory, on k-points that our DFT code refines. The ions' harmonic response, the stiffness and the Berry phases are by finite differences on the k-point (¼, ¼, ¼), and in HSE06 on those four points.", "definitions": "Permittivities are relative and at fixed strain, stiffnesses are at fixed field, and piezoelectric constants are the proper ones. All are those of one domain, with no part from moving walls, hopping defects or a change of phase. Axes 1, 2 and 3 are x, y and z, which lie along or near each cell's a, b and c. In the polar phase a is the long axis, and c points along the polarisation as counted from the fluorite structure. The tetragonal phase has a cell like the fluorite's, and its fourfold axis is that of its largest shift, which is usually a. d33f is along c, with the plane across it clamped. A mean is a third of the trace. The effective polar frequency is that at which one vibration with all the Born charges' strength would give the ions' part of the permittivity. The shifts are means along axis 3, for a field or a strain along it, and linearity is tested only there. Coordinations are Hoppe's effective ones.", "known_errors": ["Mean errors of r²SCAN+rVV10 against measurements at room temperature, with marks that were set beforehand: monoclinic and polar fluorites' static permittivity, 17% on 4 values (mark 25%); bulk yttria-stabilised zirconia's static permittivity, 21% on 4 values (mark 20%) and 44% on 1 change with doping, which misses; doped tetragonal and cubic films' static permittivity, 41% on 6 values (mark 25%), which misses; yttria-stabilised zirconia's optical permittivity, 9% on 1 value (mark 10%).", "For HfO2 and its alloys alone, the sizes were off by these amounts: static permittivity −31 to +145% (8 values).", "For ZrO2 and its alloys alone, the sizes were off by these amounts: static permittivity −11 to +27% (6 values); optical permittivity +9% (1 value).", "Laboratories differ by up to about half on these permittivities. Stiffnesses, piezoelectric constants, strained films and uncompensated vacancies weren't checked against measurements.", "Against denser k-meshes, in one or two doped cells, the semilocal permittivities, stiffnesses and e33 moved by 0.2% at most, and the shears' e by under 2%, but the one k-point splits tetragonal HfO2's two equal principal values by up to 6%.", "In 16 polar cells VASP, along our DFT code's patterns of shifts, differed on average by 2.9% in the ions' part of ε33, 3.7% in e33 and 0.6% in C33.", "In 3 doped hafnias, the standard deviation between two or three quasi-random arrangements was 0 to 2% in the monoclinic phase's mean static permittivity, 1 to 5% in the polar one's, 18 to 39% in the tetragonal one's and 7 to 43% in e33.", "In 5 doped zirconias, the standard deviation between two or three quasi-random arrangements was 0 to 1% in the monoclinic phase's mean static permittivity, 1 to 10% in the polar one's, 2 to 7% in the tetragonal one's and 3 to 32% in e33."], "doubts": ["Some of these results are doubtful; see the notes after them."], "phases": {"polar orthorhombic (Pca2₁)": {"mean_static_permittivity": {"r²SCAN+rVV10": 22.6, "r²SCAN": 23.3, "PBEsol": 23.9, "LDA": 22.5, "HSE06": 22.4}, "static_permittivity_11_22_33": {"r²SCAN+rVV10": [19.5, 24.1, 24.1], "r²SCAN": [19.9, 25.1, 24.9], "PBEsol": [20.7, 26.0, 25.0], "LDA": [19.6, 24.4, 23.6], "HSE06": [19.2, 23.9, 24.0]}, "mean_optical_permittivity": {"r²SCAN+rVV10": 4.81, "r²SCAN": 4.78, "PBEsol": 5.23, "LDA": 5.23, "HSE06": 4.47}, "e33_C_per_m2": {"r²SCAN+rVV10": -1.37, "r²SCAN": -1.21, "PBEsol": -1.31, "LDA": -1.52, "HSE06": -1.15}, "e31_C_per_m2": {"r²SCAN+rVV10": -1.37, "r²SCAN": -1.61, "PBEsol": -1.34, "LDA": -1.03, "HSE06": -1.64}, "e32_C_per_m2": {"r²SCAN+rVV10": -1.54, "r²SCAN": -1.52, "PBEsol": -1.49, "LDA": -1.49, "HSE06": -1.43}, "e15_C_per_m2": {"r²SCAN+rVV10": -0.2, "r²SCAN": -0.24, "PBEsol": -0.2, "LDA": -0.13, "HSE06": -0.25}, "e24_C_per_m2": {"r²SCAN+rVV10": 0.68, "r²SCAN": 0.67, "PBEsol": 0.71, "LDA": 0.74, "HSE06": 0.58}, "d33_pm_per_V": {"r²SCAN+rVV10": -2.2, "r²SCAN": -1.6, "PBEsol": -2.2, "LDA": -3.0, "HSE06": -1.4}, "d31_pm_per_V": {"r²SCAN+rVV10": -2.1, "r²SCAN": -3.3, "PBEsol": -2.2, "LDA": -0.7, "HSE06": -3.6}, "d32_pm_per_V": {"r²SCAN+rVV10": -2.5, "r²SCAN": -2.3, "PBEsol": -2.5, "LDA": -2.6, "HSE06": -2.0}, "d15_pm_per_V": {"r²SCAN+rVV10": -2.4, "r²SCAN": -3.2, "PBEsol": -2.7, "LDA": -1.7, "HSE06": -3.3}, "d24_pm_per_V": {"r²SCAN+rVV10": 7.9, "r²SCAN": 7.9, "PBEsol": 8.9, "LDA": 8.8, "HSE06": 6.7}, "d33f_pm_per_V": {"r²SCAN+rVV10": -3.67, "r²SCAN": -3.22, "PBEsol": -3.66, "LDA": -4.13, "HSE06": -2.99}, "C11_C22_C33_GPa": {"r²SCAN+rVV10": [366, 385, 375], "r²SCAN": [346, 384, 377], "PBEsol": [352, 368, 359], "LDA": [385, 385, 371], "HSE06": [344, 395, 387]}, "C23_C13_C12_GPa": {"r²SCAN+rVV10": [124, 108, 142], "r²SCAN": [123, 100, 133], "PBEsol": [120, 107, 138], "LDA": [127, 122, 155], "HSE06": [126, 98, 132]}, "C44_C55_C66_GPa": {"r²SCAN+rVV10": [86, 81, 117], "r²SCAN": [85, 76, 113], "PBEsol": [80, 76, 111], "LDA": [85, 83, 119], "HSE06": [88, 76, 113]}, "Hill_bulk_and_shear_moduli_GPa": {"r²SCAN+rVV10": [208, 105], "r²SCAN": [202, 102], "PBEsol": [201, 99], "LDA": [216, 105], "HSE06": [203, 104]}, "gap_eV": {"r²SCAN+rVV10": 4.26, "r²SCAN": 4.32, "PBEsol": 3.84, "LDA": 3.8, "HSE06": 5.49}, "lattice_constants_A": {"r²SCAN+rVV10": [5.244, 5.038, 5.08], "r²SCAN": [5.261, 5.049, 5.096], "PBEsol": [5.237, 5.033, 5.073], "LDA": [5.191, 4.995, 5.031], "HSE06": [5.252, 5.044, 5.09]}, "what_explains_them_in_r²SCAN+rVV10": {"volume_per_cation_site_A3": 33.56, "density_g_per_cm3": 7.97, "by_element": {"Be": {"coordination": 3.0, "bond_A": 1.564, "bader_charge_e": 1.76, "mean_born_charge_e": 1.97, "shift_against_O_pm_per_MV_per_cm": 0.5, "shift_against_O_pm_per_percent_of_strain": -3.59}, "Hf": {"coordination": 6.7, "bond_A": 2.127, "bader_charge_e": 2.73, "mean_born_charge_e": 5.22, "shift_against_O_pm_per_MV_per_cm": 0.77, "shift_against_O_pm_per_percent_of_strain": -0.95}, "Zr": {"coordination": 6.6, "bond_A": 2.142, "bader_charge_e": 2.69, "mean_born_charge_e": 5.29, "shift_against_O_pm_per_MV_per_cm": 0.83, "shift_against_O_pm_per_percent_of_strain": -1.03}, "O": {"coordination": 3.2, "bond_A": 2.105, "bader_charge_e": -1.36, "mean_born_charge_e": -2.62}}, "largest_shear_stress_that_the_held_shape_leaves_GPa": 0.7, "anions'_mean_polar_shift_A": 0.236, "vacancies'_and_guest_anions'_sites": [{"what": "anion vacancy", "bonded_sites": ["Be", "Hf", "Zr"], "nearest_dopant_A": 2.0}], "effective_polar_frequency_per_cm": 309, "ions'_part_of_the_permittivity_33": {"linear": 19.4, "between fields of ±1 MV/cm": 19.4}, "with_the_ions_clamped": {"e33_C_per_m2": 0.59, "C33_GPa": 430}, "ions'_part_of_e33_C_per_m2": {"linear": -1.96, "between strains of ±0.5%": -1.96}}}, "tetragonal (P4₂/nmc)": {"mean_static_permittivity": {"r²SCAN+rVV10": 40.3, "r²SCAN": 42.8, "PBEsol": 41.5, "LDA": 41.7, "HSE06": 41.9}, "static_permittivity's_principal_values": {"r²SCAN+rVV10": [19.5, 47.8, 53.7], "r²SCAN": [19.7, 45.9, 62.7], "PBEsol": [20.9, 47.2, 56.6], "LDA": [20.5, 43.4, 61.2], "HSE06": [19.8, 43.3, 62.5]}, "mean_optical_permittivity": {"r²SCAN+rVV10": 4.84, "r²SCAN": 4.81, "PBEsol": 5.26, "LDA": 5.3, "HSE06": 4.5}, "gap_eV": {"r²SCAN+rVV10": 4.55, "r²SCAN": 4.55, "PBEsol": 4.05, "LDA": 4.07, "HSE06": 5.74}, "lattice_constants_A": {"r²SCAN+rVV10": [5.187, 5.068, 5.066], "r²SCAN": [5.211, 5.081, 5.078], "PBEsol": [5.175, 5.063, 5.061], "LDA": [5.103, 5.018, 5.018], "HSE06": [5.2, 5.073, 5.071]}, "share_of_Hf_and_Zr_with_eight_bonds_of_those_that_vacancies_allow": {"r²SCAN+rVV10": 0.66, "r²SCAN": 0.59, "PBEsol": 0.66, "LDA": 0.92, "HSE06": 0.59}, "no_value": {"r²SCAN+rVV10": "It's unstable against some strain, so nothing that rests on its stiffness is given."}, "what_explains_them_in_r²SCAN+rVV10": {"volume_per_cation_site_A3": 33.3, "density_g_per_cm3": 8.032, "by_element": {"Be": {"coordination": 3.9, "bond_A": 1.667, "bader_charge_e": 1.77, "mean_born_charge_e": 2.02, "shift_against_O_pm_per_MV_per_cm": 1.43}, "Hf": {"coordination": 6.5, "bond_A": 2.126, "bader_charge_e": 2.73, "mean_born_charge_e": 5.24, "shift_against_O_pm_per_MV_per_cm": 1.86}, "Zr": {"coordination": 6.5, "bond_A": 2.146, "bader_charge_e": 2.69, "mean_born_charge_e": 5.34, "shift_against_O_pm_per_MV_per_cm": 1.94}, "O": {"coordination": 3.2, "bond_A": 2.111, "bader_charge_e": -1.36, "mean_born_charge_e": -2.64}}, "largest_shear_stress_that_the_held_shape_leaves_GPa": 1.0, "anions'_mean_tetragonal_shift_along_a_b_c_A": [0.28, 0.04, 0.03], "vacancies'_and_guest_anions'_sites": [{"what": "anion vacancy", "bonded_sites": ["Be", "Hf", "Hf", "Zr"], "nearest_dopant_A": 2.1}], "effective_polar_frequency_per_cm": 219, "ions'_part_of_the_permittivity_33": {"linear": 42.8, "between fields of ±1 MV/cm": 45.5}}}, "monoclinic (P2₁/c)": {"mean_static_permittivity": {"r²SCAN+rVV10": 18.1, "r²SCAN": 18.5, "PBEsol": 19.0, "LDA": 18.1, "HSE06": 17.8}, "static_permittivity's_principal_values": {"r²SCAN+rVV10": [15.0, 19.2, 20.2], "r²SCAN": [15.4, 19.5, 20.6], "PBEsol": [15.8, 20.0, 21.3], "LDA": [14.9, 19.1, 20.2], "HSE06": [15.1, 18.6, 19.7]}, "mean_optical_permittivity": {"r²SCAN+rVV10": 4.66, "r²SCAN": 4.63, "PBEsol": 5.05, "LDA": 5.06, "HSE06": 4.33}, "Hill_bulk_and_shear_moduli_GPa": {"r²SCAN+rVV10": [184, 93]}, "gap_eV": {"r²SCAN+rVV10": 4.12, "r²SCAN": 4.17, "PBEsol": 3.68, "LDA": 3.63, "HSE06": 5.32}, "lattice_constants_A": {"r²SCAN+rVV10": [5.287, 5.104, 5.198], "r²SCAN": [5.316, 5.126, 5.197], "PBEsol": [5.29, 5.106, 5.185], "LDA": [5.235, 5.059, 5.154], "HSE06": [5.313, 5.129, 5.181]}, "what_explains_them_in_r²SCAN+rVV10": {"angles_deg": [90.0, 90.0, 99.1], "volume_per_cation_site_A3": 34.63, "density_g_per_cm3": 7.724, "by_element": {"Be": {"coordination": 3.0, "bond_A": 1.573, "bader_charge_e": 1.76, "mean_born_charge_e": 2.03, "shift_against_O_pm_per_MV_per_cm": 0.47}, "Hf": {"coordination": 6.6, "bond_A": 2.123, "bader_charge_e": 2.72, "mean_born_charge_e": 5.16, "shift_against_O_pm_per_MV_per_cm": 0.53}, "Zr": {"coordination": 6.6, "bond_A": 2.136, "bader_charge_e": 2.68, "mean_born_charge_e": 5.22, "shift_against_O_pm_per_MV_per_cm": 0.55}, "O": {"coordination": 3.3, "bond_A": 2.103, "bader_charge_e": -1.36, "mean_born_charge_e": -2.59}}, "largest_shear_stress_that_the_held_shape_leaves_GPa": 0.2, "vacancies'_and_guest_anions'_sites": [{"what": "anion vacancy", "bonded_sites": ["Be", "Hf", "Zr"], "nearest_dopant_A": 2.0}], "effective_polar_frequency_per_cm": 350, "ions'_part_of_the_permittivity_33": {"linear": 14.4, "between fields of ±1 MV/cm": 14.4}}}}, "changes": {"from": "Hf0.5Zr0.5O2, stress-free", "the polar phase's mean static permittivity": {"r²SCAN+rVV10": -0.3, "r²SCAN": -0.3, "PBEsol": -0.3, "LDA": -0.2, "HSE06": -0.3, "methods_agree_on_the_sign": "too close to tell"}, "the polar phase's e33, in C/m²": {"r²SCAN+rVV10": 0.15, "r²SCAN": 0.16, "PBEsol": 0.13, "LDA": 0.09, "HSE06": 0.2, "methods_agree_on_the_sign": "yes"}, "the polar phase's d33 with its plane clamped, in pm/V": {"r²SCAN+rVV10": 0.21, "r²SCAN": 0.26, "PBEsol": 0.16, "LDA": 0.03, "HSE06": 0.33, "methods_agree_on_the_sign": "too close to tell"}, "the tetragonal phase's mean static permittivity": {"r²SCAN+rVV10": -19.9, "r²SCAN": -34.5, "PBEsol": -21.9, "LDA": -4.5, "HSE06": -21.0, "methods_agree_on_the_sign": "yes"}, "the monoclinic phase's mean static permittivity": {"r²SCAN+rVV10": -0.4, "r²SCAN": -0.3, "PBEsol": -0.4, "LDA": -0.4, "HSE06": -0.3, "methods_agree_on_the_sign": "yes"}}, "r²SCAN+rVV10_structure_of_the_polar_phase": {"cell_A": [[10.488, 0.0, 0.0], [0.0, 10.076, 0.0], [0.0, 0.0, 10.161]], "fractional_positions": {"Be": "0.9776 0.9702 0.9028", "Hf": "0.9827 0.9898 0.5079; 0.0149 0.7625 0.2521; 0.9818 0.4949 0.5036; 0.0169 0.2615 0.7507; 0.7338 0.7598 0.5027; 0.7317 0.2570 0.5027; 0.5166 0.7590 0.7521; 0.5158 0.7608 0.2538; 0.4894 0.4947 0.0030; 0.4835 0.4929 0.5005; 0.5184 0.2613 0.7522; 0.2618 0.9881 0.2550; 0.2304 0.7615 0.0065; 0.2333 0.7602 0.5034; 0.2517 0.2630 0.9917", "Zr": "0.0146 0.7536 0.7527; 0.9851 0.4864 0.0040; 0.0087 0.2621 0.2685; 0.7620 0.9925 0.7520; 0.7733 0.9898 0.2466; 0.7371 0.7612 0.0068; 0.7650 0.4909 0.7549; 0.7644 0.4948 0.2516; 0.7387 0.2523 0.0067; 0.4820 0.9907 0.0043; 0.4840 0.9909 0.5023; 0.5162 0.2575 0.2536; 0.2630 0.9915 0.7559; 0.2668 0.4973 0.7503; 0.2640 0.4939 0.2488; 0.2351 0.2576 0.5018", "O": "0.8695 0.8622 0.8793; 0.8818 0.8544 0.6296; 0.8692 0.8569 0.3834; 0.8696 0.8337 0.1386; 0.9351 0.5862 0.8241; 0.8174 0.5918 0.5732; 0.9331 0.5899 0.3236; 0.8139 0.5814 0.0652; 0.8704 0.3492 0.8777; 0.8839 0.3564 0.6275; 0.8640 0.3571 0.3812; 0.8881 0.3534 0.1314; 0.9373 0.0876 0.8146; 0.8152 0.0904 0.5731; 0.9344 0.0904 0.3304; 0.8253 0.0958 0.0816; 0.6134 0.8947 0.8779; 0.6329 0.8934 0.6273; 0.6158 0.8922 0.3783; 0.6294 0.8976 0.1276; 0.6860 0.6634 0.8193; 0.5663 0.6595 0.5727; 0.6822 0.6602 0.3248; 0.5686 0.6599 0.0771; 0.6176 0.3967 0.8771; 0.6339 0.3939 0.6268; 0.6150 0.3945 0.3786; 0.6357 0.3922 0.1277; 0.6828 0.1606 0.8234; 0.5660 0.1591 0.5759; 0.6822 0.1588 0.3256; 0.5638 0.1593 0.0724; 0.3623 0.8570 0.8789; 0.3831 0.8558 0.6290; 0.3656 0.8535 0.3781; 0.3838 0.8556 0.1283; 0.4356 0.5933 0.8242; 0.3180 0.5921 0.5723; 0.4323 0.5898 0.3204; 0.3162 0.5891 0.0697; 0.3727 0.3605 0.8731; 0.3857 0.3567 0.6254; 0.3636 0.3576 0.3742; 0.3885 0.3582 0.1226; 0.4287 0.0972 0.8272; 0.3151 0.0902 0.5748; 0.4303 0.0897 0.3232; 0.3025 0.0907 0.0746; 0.1080 0.8977 0.8825; 0.1324 0.8938 0.6306; 0.1161 0.8952 0.3835; 0.1401 0.8809 0.1391; 0.1836 0.6636 0.8244; 0.0686 0.6586 0.5748; 0.1834 0.6575 0.3286; 0.0715 0.6465 0.0818; 0.1220 0.3959 0.8770; 0.1339 0.3945 0.6269; 0.1135 0.3970 0.3778; 0.1330 0.3573 0.1237; 0.1792 0.1606 0.8296; 0.0663 0.1610 0.5730; 0.1783 0.1580 0.3207"}}, "notes_on_the_results": {"doubts": ["In r²SCAN+rVV10, r²SCAN, PBEsol and HSE06 the tetragonal cell has distorted with the cell's own period, and only 59 to 66% of the Hf and Zr that could have eight bonds keep them. That can halve its permittivity. The other methods are in a less distorted form.", "In r²SCAN+rVV10 the tetragonal cell would deform if it were wholly free, so its permittivity is only that of a held cell. The other methods weren't tested for that."]}, "run_times": ["one phase's search with PET-MAD, and its r²SCAN+rVV10 relaxations in our DFT code, 6 runs (95 atoms): 716 to 2,629 s each on 8 vCPUs (AMD EPYC).", "r²SCAN+rVV10 relaxations and responses to fields and strains, for 3 phases, in our DFT code (95 atoms): 4,247 s on 16 vCPUs (AMD EPYC).", "the phases relaxed again in r²SCAN, in our DFT code, with steps from PET-MAD (95 atoms): 178 s on 8 vCPUs (AMD EPYC).", "r²SCAN relaxations and responses to fields and strains, for 3 phases, in our DFT code (95 atoms): 1,872 s on 16 vCPUs (AMD EPYC).", "the phases relaxed again in PBEsol, in our DFT code, with steps from PET-MAD (95 atoms): 119 s on 8 vCPUs (AMD EPYC).", "PBEsol relaxations and responses to fields and strains, for 3 phases, in our DFT code (95 atoms): 1,104 s on 16 vCPUs (AMD EPYC).", "the phases relaxed again in LDA, in our DFT code, with steps from PET-MAD (95 atoms): 160 s on 8 vCPUs (AMD EPYC).", "LDA relaxations and responses to fields and strains, for 3 phases, in our DFT code (95 atoms): 877 s on 16 vCPUs (AMD EPYC).", "HSE06 relaxations and responses to fields and strains, for 3 phases, in our DFT code (95 atoms): 461 s on one H200."]}